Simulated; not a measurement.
{"formula": "La2Ir2Si2B", "space_group": "C2/m", "property": "Bader charges", "method": {"name": "r²SCAN, with Bader's analysis of the density", "program": "our DFT code", "known_error": "In our tests on over 100 crystals, our DFT code's and VASP's mean charges of an element differed by 0.01 e in the median, and by about 0.3 e at most, in perchlorates, where our DFT code's match a calculation with all the electrons."}, "notes": ["A Bader charge is not an oxidation state: in a salt it's usually smaller, and in an alloy it also counts how the atoms share the space.", "Our own script averages the atoms' charges, and gives any maximum of the density on a bond between two like atoms of a non-metal or metalloid to those atoms.", "Electrons between the atoms, as in an electride, count as an atom's unless the density has a maximum there.", "The values leave out spin–orbit coupling."], "structure": {"cell": {"a": 11.396, "b": 4.182, "c": 7.284, "beta": 127.86}, "sites": [["La", "4i", 0.4352, 0, 0.6856], ["Ir", "4i", 0.1986, 0, 0.0816], ["Si", "4i", 0.1819, 0, 0.7347], ["B", "2a", 0, 0, 0]], "relaxed_in": "r²SCAN", "starting_structure": "a calculated one from the Alexandria database"}, "values": {"mean_charges_e": {"La": 1.54, "Ir": -1.71, "Si": 0.2, "B": -0.07}, "mean_basin_volumes_Å3": {"La": 21.8, "Ir": 24.1, "Si": 17.5, "B": 10.2}}, "ground_state": {"method": "r²SCAN", "program": "our DFT code", "energy_above_hull_meV_per_atom": 18, "magnetic_order": "none"}, "run_times": {"this_property": ["Our DFT code, r²SCAN single point with Bader charges (7 atoms, 672 k-points): 12 s on 16 vCPUs (AMD EPYC)."]}}